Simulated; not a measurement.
{"formula": "Gd3Pd6Sb5", "space_group": "Pmmn", "property": "Mössbauer parameters", "of": {"nucleus": "121Sb"}, "method": {"name": "r²SCAN", "program": "dft", "known_error": "In our tests its isomer shifts missed 16 measured ones by 0.5 mm/s on average, and its quadrupole couplings missed 83 measured ones of various elements, three of them Sb's, by 10% in the median."}, "notes": ["The parameters are for atoms at rest. Velocities are for the γ ray of 37.13 keV. The coupling is eQVzz, for the ground level's tabulated quadrupole moment Q of −543 mb (Stone, IAEA, INDC(NDS)-0833, 2021). A site's number counts its element's sites in the structure's order.", "The hyperfine field rests on the calculated magnetic order, leaves out its orbital and dipolar parts, and isn't given as a value. At Sb in Pd₂MnSb it was 15% too large (Phys. Rev. C 13, OSTI 7362589).", "The isomer shift is against InSb, from the density at the nucleus by a straight line that is fitted to the measured shifts of 16 sites. In our tests that line put InSb itself at +0.47 mm/s, and not at zero. How well it ranks similar crystals hasn't been tested.", "Spin–orbit coupling is left out, which can move the gradients at and beside Gd and Sb. In our tests it moved some heavy elements' by next to nothing, and Bi's in Bi₂Se₃ by over half.", "The gradients are those of the magnetic state, whose order, uneven filling of the orbitals or slight distortion can give a site a gradient or an asymmetry that the structure's symmetry forbids.", "A range runs over a site's atoms, which the magnetic state makes differ.", "The remaining notes are on the crystal's structure and ground state.", "r²SCAN can choose the wrong magnetic order in a metal."], "caution": "The crystal's structure or ground state is in some doubt; see the notes after the results.", "structure": {"origin_choice": 2, "cell": {"a": 4.399, "b": 13.285, "c": 10.15}, "sites": [["Gd", "2a", 0.25, 0.25, 0.2453], ["Gd", "4e", 0.25, 0.5738, 0.2451], ["Pd", "2b", 0.25, 0.75, 0.0205], ["Pd", "2b", 0.25, 0.75, 0.4684], ["Pd", "4e", 0.25, 0.089, 0.9894], ["Pd", "4e", 0.25, 0.5693, 0.6074], ["Sb", "2a", 0.25, 0.25, 0.825], ["Sb", "4e", 0.25, 0.1228, 0.5243], ["Sb", "4e", 0.25, 0.5886, 0.8614]], "relaxed_in": "r²SCAN", "starting_structure": "a calculated one from the Open Quantum Materials Database"}, "values": {"sites": {"Sb1": {"isomer_shift_mm_per_s": 0.41, "quadrupole_coupling_mm_per_s": -8.21, "Vzz_1e21_V_per_m2": 18.7, "asymmetry": 0.05, "Vzz_axis": "along c", "contact_hyperfine_field_T": null}, "Sb2": {"isomer_shift_mm_per_s": 1.12, "quadrupole_coupling_mm_per_s": -7.92, "Vzz_1e21_V_per_m2": 18.1, "asymmetry": 0.34, "Vzz_axis": "at 64° to its shortest bond (to Pd)", "contact_hyperfine_field_T": null}, "Sb3": {"isomer_shift_mm_per_s": 2.2, "quadrupole_coupling_mm_per_s": -2.53, "Vzz_1e21_V_per_m2": 5.77, "asymmetry": {"from": 0.06, "to": 0.1}, "Vzz_axis": "towards a neighbouring Pd", "contact_hyperfine_field_T": null}}, "mean_isomer_shift_mm_per_s": 1.41}, "ground_state": {"method": "r²SCAN", "program": "dft", "energy_above_hull_meV_per_atom": 37, "magnetic_order": "ferrimagnetic", "kind_of_order_is_decided_in_this_method": false}, "notes_on_the_results": {"notes": ["At Sb1 the calculation gives a contact hyperfine field of +1.3 T, counted as positive along the crystal's net spin moment.", "At Sb2 the calculation gives a contact hyperfine field of −8.2 to +2.9 T, counted as positive along the crystal's net spin moment.", "At Sb3 the calculation gives a contact hyperfine field of −14.9 to −3.1 T, counted as positive along the crystal's net spin moment.", "By Löwdin's projections, Sb1's valence shell holds 1.58 s and 3.51 p electrons, of which the p orbital along the axis of Vzz holds 1.05 electrons, and the two across it 1.23 each on average; Sb2's valence shell holds 1.56 s and 3.55 p electrons, of which the p orbital along the axis of Vzz holds 1.06 electrons, and the two across it 1.25 each on average; Sb3's valence shell holds 1.49 s and 3.67 p electrons, of which the p orbital along the axis of Vzz holds 1.18 electrons, and the two across it 1.25 each on average. These counts move charge from anions to cations, so they compare only between sites with like neighbours, and to about 0.03 electron. In our tests an imbalance of under 0.2 electron followed the gradient poorly. In a few test crystals an s electron was worth about −19 mm/s of shift, and a p electron +1.", "The remaining notes are on the crystal's structure and ground state.", "The magnetic order is undecided, since the lowest states are too close to rank with confidence."]}, "run_times": {"this_property": ["r²SCAN single point with electric field gradients, 2 runs (28 atoms, spin-polarised): 8.2 min (84 k-points) and 16 min (168 k-points) on 16 vCPUs (Intel Xeon).", "r²SCAN single point (28 atoms, 162 k-points, spin-polarised): 18 min on 16 vCPUs (Intel Xeon).", "Together these used 11 vCPU-hours."]}}